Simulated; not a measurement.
{"formula": "Ca3NBr3", "space_group": "P2_1/m", "property": "orbital make-up of the electronic states", "method": {"name": "r²SCAN+rVV10, with Löwdin's projections of the states", "program": "our DFT code", "known_error": "In our tests on 61 crystals, our DFT code and VASP agreed within 0.05 eV on a centre and 1 point on a share nine times in ten, but another choice of orbitals often changes a share by 10 to 60% of itself, and typically moves a centre by 0.1 eV, or by 0.3 for an early metal's d and 0.7 for a metal's p."}, "notes": ["Our DFT code projects the states on free atoms' orbitals, made orthogonal by Löwdin's method, and our own script averages over energy, so counts and shares are approximate.", "A shell's centre is the mean energy of the middle 80% of its filled states, over all its element's atoms, and its marks are the means around their 10% and 90% points. Its count includes its share of the bonds, so a formally empty shell has one too.", "What a shell has below the lowest energy that is counted, as in the 2s bands of N, O and F, is left out, so its count can be short.", "Energies are from the valence-band top, and states are counted down to −12 eV. A shell may have gaps between its marks, so its centre is a mean and needn't be a level. Weight in a distant band can pull a mark far out, and the centre too.", "The shares of the highest filled and the lowest empty state are means over any states that are degenerate with them. Those within 0.3 eV can differ, since a flatter band nearby can outweigh that state.", "The rest of the states lies in shells that aren't named, such as most elements' outer s, or in no orbital, as between the atoms. Most metals' empty p shells aren't projected on, so their neighbours' counts and shares take in part of that weight.", "The empty d shell of Ca is projected on for the shares, and not for the counts.", "The d shell of Ca is wide enough to take in part of the neighbours' states, so its weight in the filled states can be too high.", "These states are calculated without spin–orbit coupling, which would split Br 4p.", "The remaining notes are on the crystal's structure and ground state.", "The gap in r²SCAN+rVV10 is typically 20 to 30% too narrow, by our tests."], "values": {"filled_shells": {"N 2p": {"electrons_per_atom": 4.9, "centre_eV": -0.29, "lower_mark_eV": -0.7, "upper_mark_eV": 0.0}, "Br 4p": {"electrons_per_atom": 5.7, "centre_eV": -2.89, "lower_mark_eV": -4.0, "upper_mark_eV": -2.0}}, "shares_within_0.3_eV_of_the_valence_band_top_percent": {"N 2p": 74, "Ca 3d": 19, "Br 4p": 2, "the rest": 4}, "shares_within_0.3_eV_of_the_conduction_band_bottom_percent": {"Ca 3d": 92, "Br 4p": 2, "the rest": 6}, "shares_of_the_highest_filled_state_percent": {"N 2p": 79, "Ca 3d": 16, "Br 4p": 1, "the rest": 4}, "shares_of_the_lowest_empty_state_percent": {"Ca 3d": 93, "Br 4p": 1, "the rest": 6}}, "structure": {"cell": {"a": 8.034, "b": 3.838, "c": 11.034, "beta": 92.66}, "sites": [["Ca", "2e", 0.0847, 0.25, 0.3972], ["Ca", "2e", 0.1247, 0.25, 0.8428], ["Ca", "2e", 0.6795, 0.25, 0.3749], ["N", "2e", 0.1209, 0.25, 0.6218], ["Br", "2e", 0.1334, 0.25, 0.1266], ["Br", "2e", 0.6214, 0.25, 0.6305], ["Br", "2e", 0.6197, 0.25, 0.1206]], "relaxed_in": "r²SCAN+rVV10", "starting_structure": "a calculated one from the Alexandria database"}, "ground_state": {"method": "r²SCAN+rVV10", "program": "our DFT code", "energy_above_hull_meV_per_atom": 22, "magnetic_order": "none"}, "run_times": {"this_property": ["Our DFT code, r²SCAN+rVV10 single point with density of states, 2 runs (14 atoms, 63 k-points, 525-point k-mesh for the density of states): 38 to 41 s each on 16 vCPUs (Intel Xeon).", "Of these, the runs added for the analysis of the shells (methods run: r²SCAN+rVV10) used 11 vCPU-minutes.", "Of these, the runs added for the analysis of the band edges (methods run: r²SCAN+rVV10) used 10 vCPU-minutes.", "A calculation may also rest on runs that weren't added for it."]}}